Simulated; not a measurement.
{"series": "Ca through openings in monolayer 1T-SnS₂", "what_changes": "the opening", "about": "These values are gathered from the members' own records, and the series may have further members that aren't given here. A pair of members is compared in the methods that have both. The methods disagree on it if two put it in opposite orders, each by more than any stated margin, and it's otherwise too close to tell if one is within that margin. Signs are counted likewise. A percentage is null where the mean size is within the margin. Agreement between methods doesn't show that they're right.", "quantities": [{"quantity": "the barrier for one neutral atom to pass through, from where it lands on the upper face (0 where it falls into the opening; a low one can hide a deep trap, as it leaves out the energy to get away), in eV", "methods_and_checks": ["Plane-wave PAW DFT in our DFT code, on a neutral, free-standing sheet. r²SCAN+rVV10 (in TaS₂ and NbS₂, rev-vdW-DF2) relaxed the minima and paths, which the learned potential PET-MAD-S 1.6 proposed, and the other functionals are single points at its structures. The barriers are unchecked, as we found no measured one for a metal's passage through a known opening. Against related measurements, mostly on supported sheets or bulk crystals, r²SCAN+rVV10 missed two of our marks. Taking a top under the free atom's energy plus 0.3 eV as passable, it gave 4 of 5 reported outcomes (3 of them inferred with DFT's help), but not the only one that was blocked, Au at bilayer silica. For K on graphene it gave a binding 46% (0.46 eV) stronger, and a height just over 7% lower, than those on graphite, against marks of 25% and 7%. It met our marks on 6 bond lengths in graphene's holes (1.2% off on average; 4 are EXAFS fits of N-doped carbon powders) and on adatoms' sites and magnetism (5 of 6 right, but not Co's site). The search can miss a lower path or minimum. A second one, with other random starts and twice the effort, moved 5 of 58 random cases' barriers by over 0.1 eV: one down by 0.4 eV (53%), and four up by 8 to 14%. Another learned potential led DFT to a barrier over 0.1 eV lower in 2 of 27 (by 4 to 5%), and to such a deeper minimum in 1 of 28 (by 7% of its binding). Cells about twice as large moved 10 barriers by 0.05 eV on average (1.5% of their mean, but 45% of the smallest), and their binding energies by up to 7%, though the cases that depend most on the k-mesh weren't among them. In 4 cases VASP, on the same structures, differed by up to 0.02 eV in the barrier (at most 8%) and up to 0.13 eV in the binding energy (29% of that one)."], "members": [{"member": "no defect", "note": "A trap lies on the path, out of which the atom has to climb about 3.0 eV in r²SCAN+rVV10, more than the barrier from above.", "r²SCAN+rVV10": 2.12, "HSE06+rVV10": 2.12, "rev-vdW-DF2": 1.87, "RPBE": 1.53}, {"member": "one S vacancy in the upper face", "note": "A trap lies on the path, out of which the atom has to climb about 2.4 eV in r²SCAN+rVV10, more than the barrier from above. On the way from below the atom meets a trap, out of which it has to climb about 1.8 eV in r²SCAN+rVV10, more than the barrier from that side.", "r²SCAN+rVV10": 1.25, "HSE06+rVV10": 1.41, "rev-vdW-DF2": 0.96, "RPBE": 0.65}, {"member": "two S vacancies, one in each face and as close as they can be", "note": "The finer k-mesh moved r²SCAN+rVV10's barrier from 2.16 to 2.46 eV, so it probably depends on the cell's size too.", "r²SCAN+rVV10": 2.46, "HSE06+rVV10": 2.4, "rev-vdW-DF2": 2.17, "RPBE": 1.73}], "agreement": {"margin": 0.1, "all methods": {"on_each_member's_sign": {"agree": 3, "disagree": 0}, "on_each_pair's_order": {"agree": 3, "disagree": 0}}, "HSE06+rVV10 against r²SCAN+rVV10": {"on_each_member's_sign": {"agree": 3, "disagree": 0}, "on_each_pair's_order": {"agree": 3, "disagree": 0}, "mean_difference": 0.0333, "mean_absolute_difference_as_percent_of_the_mean_size": 3.8, "mean_absolute_difference_in_changes_between_members_as_percent_of_their_mean_size": 18.2}, "rev-vdW-DF2 against r²SCAN+rVV10": {"on_each_member's_sign": {"agree": 3, "disagree": 0}, "on_each_pair's_order": {"agree": 3, "disagree": 0}, "mean_difference": -0.277, "mean_absolute_difference_as_percent_of_the_mean_size": 14.2, "mean_absolute_difference_in_changes_between_members_as_percent_of_their_mean_size": 3.3}, "RPBE against r²SCAN+rVV10": {"on_each_member's_sign": {"agree": 3, "disagree": 0}, "on_each_pair's_order": {"agree": 3, "disagree": 0}, "mean_difference": -0.64, "mean_absolute_difference_as_percent_of_the_mean_size": 32.9, "mean_absolute_difference_in_changes_between_members_as_percent_of_their_mean_size": 11.6}}}, {"quantity": "the atom's binding energy in the deepest minimum that was found at the opening with the sheet's atoms in their places, from the free atom (positive where it binds), in eV", "methods_and_checks": ["Plane-wave PAW DFT in our DFT code, on a neutral, free-standing sheet. r²SCAN+rVV10 (in TaS₂ and NbS₂, rev-vdW-DF2) relaxed the minima and paths, which the learned potential PET-MAD-S 1.6 proposed, and the other functionals are single points at its structures. The barriers are unchecked, as we found no measured one for a metal's passage through a known opening. Against related measurements, mostly on supported sheets or bulk crystals, r²SCAN+rVV10 missed two of our marks. Taking a top under the free atom's energy plus 0.3 eV as passable, it gave 4 of 5 reported outcomes (3 of them inferred with DFT's help), but not the only one that was blocked, Au at bilayer silica. For K on graphene it gave a binding 46% (0.46 eV) stronger, and a height just over 7% lower, than those on graphite, against marks of 25% and 7%. It met our marks on 6 bond lengths in graphene's holes (1.2% off on average; 4 are EXAFS fits of N-doped carbon powders) and on adatoms' sites and magnetism (5 of 6 right, but not Co's site). The search can miss a lower path or minimum. A second one, with other random starts and twice the effort, moved 5 of 58 random cases' barriers by over 0.1 eV: one down by 0.4 eV (53%), and four up by 8 to 14%. Another learned potential led DFT to a barrier over 0.1 eV lower in 2 of 27 (by 4 to 5%), and to such a deeper minimum in 1 of 28 (by 7% of its binding). Cells about twice as large moved 10 barriers by 0.05 eV on average (1.5% of their mean, but 45% of the smallest), and their binding energies by up to 7%, though the cases that depend most on the k-mesh weren't among them. In 4 cases VASP, on the same structures, differed by up to 0.02 eV in the barrier (at most 8%) and up to 0.13 eV in the binding energy (29% of that one)."], "members": [{"member": "no defect", "note": "In r²SCAN+rVV10 a minimum with an atom of the sheet out of its place lies 0.88 eV deeper.", "r²SCAN+rVV10": 4.11, "HSE06+rVV10": 3.8, "rev-vdW-DF2": 3.9, "RPBE": 3.29}, {"member": "one S vacancy in the upper face", "note": "In r²SCAN+rVV10 a minimum with an atom of the sheet out of its place lies 0.75 eV deeper.", "r²SCAN+rVV10": 4.83, "HSE06+rVV10": 4.53, "rev-vdW-DF2": 4.53, "RPBE": 3.97}, {"member": "two S vacancies, one in each face and as close as they can be", "note": "The finer k-mesh moved r²SCAN+rVV10's barrier from 2.16 to 2.46 eV, so it probably depends on the cell's size too.", "r²SCAN+rVV10": 4.85, "HSE06+rVV10": 4.57, "rev-vdW-DF2": 4.53, "RPBE": 3.97}], "agreement": {"margin": 0.1, "all methods": {"on_each_member's_sign": {"agree": 3, "disagree": 0}, "on_each_pair's_order": {"agree": 2, "disagree": 0, "too_close_to_tell": 1}}, "HSE06+rVV10 against r²SCAN+rVV10": {"on_each_member's_sign": {"agree": 3, "disagree": 0}, "on_each_pair's_order": {"agree": 2, "disagree": 0, "too_close_to_tell": 1}, "mean_difference": -0.297, "mean_absolute_difference_as_percent_of_the_mean_size": 6.5, "mean_absolute_difference_in_changes_between_members_as_percent_of_their_mean_size": 4.1}, "rev-vdW-DF2 against r²SCAN+rVV10": {"on_each_member's_sign": {"agree": 3, "disagree": 0}, "on_each_pair's_order": {"agree": 2, "disagree": 0, "too_close_to_tell": 1}, "mean_difference": -0.277, "mean_absolute_difference_as_percent_of_the_mean_size": 6.0, "mean_absolute_difference_in_changes_between_members_as_percent_of_their_mean_size": 14.9}, "RPBE against r²SCAN+rVV10": {"on_each_member's_sign": {"agree": 3, "disagree": 0}, "on_each_pair's_order": {"agree": 2, "disagree": 0, "too_close_to_tell": 1}, "mean_difference": -0.853, "mean_absolute_difference_as_percent_of_the_mean_size": 18.6, "mean_absolute_difference_in_changes_between_members_as_percent_of_their_mean_size": 8.1}}}]}